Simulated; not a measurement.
{"formula": "NbVO5", "space_group": "P4/nmm", "property": "infrared spectrum", "method": {"name": "r²SCAN, from the harmonic vibrations at Γ and the Born charges", "program": "dft", "known_error": "In our tests of r²SCAN on 200 measured infrared and Raman lines of 41 crystals, half of the frequencies were within 1.6% and nine in ten within 7%, soft ones worst, but no intensity was compared with a measurement."}, "notes": ["By symmetry, the optical modes are 4A1g + 3B1g + B2g + 6Eg, seen in Raman spectra alone; 4A2u + 5Eu, seen in infrared spectra alone; and A1u + A2g + B1u + 2B2u, seen in neither.", "Only a few kinds of bond are examined in naming a mode's motion, so it may also stretch others.", "The lines are at their harmonic, transverse frequencies, and a negative one is imaginary. Stability away from Γ wasn't calculated. Intensities are areas, averaged over directions and for a mole of the formula as it's written. A relative one has the largest as 100, and is null where symmetry forbids the line. Brackets give the direction of the field that is absorbed. Only the main shares of the kinetic energy are given.", "The remaining notes are on the crystal's structure and ground state.", "In our tests on thirteen oxides of pentavalent V, the gap in r²SCAN was from 13% narrower than the measured one to 30% wider, and more often wider."], "caution": "The crystal's structure or ground state is in some doubt; see the notes after the results.", "structure": {"origin_choice": 2, "cell": {"a": 6.763, "c": 4.1}, "sites": [["Nb", "2c", 0.25, 0.25, 0.3038], ["V", "2a", 0.75, 0.25, 0], ["O", "2c", 0.25, 0.25, 0.7348], ["O", "8i", 0.25, 0.5416, 0.2336]], "relaxed_in": "r²SCAN", "starting_structure": "a calculated one from the Materials Project"}, "values": {"infrared_active_lines": 9, "strongest_line_cm-1": null, "as_calculated_for_the_unstable_structure": {"strongest_line_cm-1": 739, "its_intensity_km_per_mol": 7305, "total_intensity_km_per_mol": 14857, "highest_polar_longitudinal_frequency_cm-1": 1033, "lines": [{"frequency_cm-1": -45, "symmetry": "A2g", "relative_intensity": null, "raman_active": false, "kinetic_energy": "O 100%"}, {"frequency_cm-1": 87, "symmetry": "Eg", "relative_intensity": null, "raman_active": true, "kinetic_energy": "Nb 62%, O 23%"}, {"frequency_cm-1": 130, "symmetry": "B1g", "relative_intensity": null, "raman_active": true, "kinetic_energy": "O 60%, V 40%"}, {"frequency_cm-1": 158, "symmetry": "A1g", "relative_intensity": null, "raman_active": true, "kinetic_energy": "Nb 87%"}, {"frequency_cm-1": 175, "symmetry": "Eg", "relative_intensity": null, "raman_active": true, "kinetic_energy": "O 86%"}, {"frequency_cm-1": 180, "symmetry": "Eu (⊥ c)", "relative_intensity": 17, "raman_active": false, "kinetic_energy": "O 68%, Nb 26%"}, {"frequency_cm-1": 226, "symmetry": "A2u (∥ c)", "relative_intensity": 1, "raman_active": false, "kinetic_energy": "Nb 47%, O 34%, V 20%"}, {"frequency_cm-1": 249, "symmetry": "B1u", "relative_intensity": null, "raman_active": false, "kinetic_energy": "O 100%"}, {"frequency_cm-1": 251, "symmetry": "Eg", "relative_intensity": null, "raman_active": true, "kinetic_energy": "O 86%"}, {"frequency_cm-1": 251, "symmetry": "Eu (⊥ c)", "relative_intensity": 20, "raman_active": false, "kinetic_energy": "O 89%"}, {"frequency_cm-1": 279, "symmetry": "A1u", "relative_intensity": null, "raman_active": false, "kinetic_energy": "O 100%"}, {"frequency_cm-1": 295, "symmetry": "Eu (⊥ c)", "relative_intensity": 10, "raman_active": false, "kinetic_energy": "O 87%"}, {"frequency_cm-1": 314, "symmetry": "Eg", "relative_intensity": null, "raman_active": true, "kinetic_energy": "O 83%, V 16%"}, {"frequency_cm-1": 350, "symmetry": "Eg", "relative_intensity": null, "raman_active": true, "kinetic_energy": "O 63%, Nb 22%", "motion": "stretches Nb–O"}, {"frequency_cm-1": 370, "symmetry": "Eu (⊥ c)", "relative_intensity": 22, "raman_active": false, "kinetic_energy": "O 61%, V 24%", "motion": "stretches Nb–O"}, {"frequency_cm-1": 380, "symmetry": "B2u", "relative_intensity": null, "raman_active": false, "kinetic_energy": "O 100%"}, {"frequency_cm-1": 381, "symmetry": "B1g", "relative_intensity": null, "raman_active": true, "kinetic_energy": "O 73%, V 27%"}, {"frequency_cm-1": 386, "symmetry": "B2g", "relative_intensity": null, "raman_active": true, "kinetic_energy": "O 100%"}, {"frequency_cm-1": 403, "symmetry": "A1g", "relative_intensity": null, "raman_active": true, "kinetic_energy": "O 99%"}, {"frequency_cm-1": 454, "symmetry": "A2u (∥ c)", "relative_intensity": 2, "raman_active": false, "kinetic_energy": "O 58%, V 42%"}, {"frequency_cm-1": 697, "symmetry": "B1g", "relative_intensity": null, "raman_active": true, "kinetic_energy": "O 67%, V 33%", "motion": "stretches V–O"}, {"frequency_cm-1": 739, "symmetry": "Eu (⊥ c)", "relative_intensity": 100, "raman_active": false, "kinetic_energy": "O 60%, V 38%", "motion": "stretches V–O"}, {"frequency_cm-1": 746, "symmetry": "A2u (∥ c)", "relative_intensity": 26, "raman_active": false, "kinetic_energy": "O 88%", "motion": "stretches Nb–O"}, {"frequency_cm-1": 748, "symmetry": "A1g", "relative_intensity": null, "raman_active": true, "kinetic_energy": "O 88%", "motion": "stretches Nb–O"}, {"frequency_cm-1": 749, "symmetry": "Eg", "relative_intensity": null, "raman_active": true, "kinetic_energy": "O 59%, V 38%", "motion": "stretches V–O"}, {"frequency_cm-1": 958, "symmetry": "B2u", "relative_intensity": null, "raman_active": false, "kinetic_energy": "O 100%", "motion": "stretches Nb–O and V–O"}, {"frequency_cm-1": 988, "symmetry": "A2u (∥ c)", "relative_intensity": 5, "raman_active": false, "kinetic_energy": "O 84%, V 16%", "motion": "stretches V–O and Nb–O"}, {"frequency_cm-1": 992, "symmetry": "A1g", "relative_intensity": null, "raman_active": true, "kinetic_energy": "O 100%", "motion": "stretches Nb–O and V–O"}]}}, "ground_state": {"method": "r²SCAN", "program": "dft", "energy_above_hull_meV_per_atom": 8, "magnetic_order": "none"}, "notes_on_the_results": {"notes": ["No line or strength counts as a value, since the structure is unstable.", "The Born charges, as means over directions and each element's atoms, are 7.78 for Nb, 5.07 for V and −2.57 for O. A line's dipole needn't follow from the mean Born charges, since their principal values run from 3.33 to 5.94 for V and from −6.20 to −0.80 for O.", "An imaginary frequency means that in r²SCAN the crystal would distort along that vibration. Moving the atoms along the vibration at 45i cm⁻¹ would lower the space group to P4/n.", "The remaining notes are on the crystal's structure and ground state.", "The crystal lies 8 meV per atom above another structure of this formula, one from the Materials Project in space group P2_1/c."]}, "run_times": {"this_property": ["r²SCAN DFPT Γ-point phonons, permittivity and Born charges with their ground state (14 atoms, 72 k-points, further k-points of its own for the field's response): 69 s on 16 vCPUs (Intel Xeon)."]}}